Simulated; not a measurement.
{"formula": "TeSe2", "space_group": "R-3m", "property": "doping limits", "method": {"name": "r²SCAN+rVV10 supercells of the charged native defects, at one k-point, corrected for their size, and set against HSE06's band edges", "program": "VASP 6.6.1, with our DFT code for the band edges and the permittivity, and pydefect 0.10.1 for the correction", "known_error": "Where two crystals' limits differed by 0.75 eV or more, the one with the lower value had reached the higher measured carrier density in 26 of 26 p-type pairs, mostly against three oxides, and 36 of 47 n-type ones, and in wide gaps the limits can be too hopeful by 0.7 eV or more."}, "notes": ["A limit is the Fermi level at which the first of these native defects costs nothing, and says nothing of whether a dopant dissolves or is shallow.", "The remaining notes are on the crystal's structure and ground state.", "The ground state's two gaps alone don't show whether spin–orbit coupling has inverted the bands.", "With spin–orbit coupling a gap in r²SCAN+rVV10 is usually too narrow, unless the bands are inverted, so it needn't be nearer the real one than the gap without."], "caution": "Some of these results are doubtful; see the notes after them.", "structure": {"cell": {"a": 3.937, "c": 18.792}, "sites": [["Te", "3a", 0, 0, 0], ["Se", "6c", 0, 0, 0.2448]], "relaxed_in": "r²SCAN+rVV10", "starting_structure": "a calculated one from the Alexandria database"}, "values": {"host_band_gap_eV": 0.41, "p_type_limit_above_valence_band_eV": 0.09, "n_type_limit_below_conduction_band_eV": -0.26, "growth_for_these_limits": "the only one that competing phases leave"}, "ground_state": {"method": "r²SCAN+rVV10", "program": "our DFT code", "energy_above_hull_meV_per_atom": 19, "magnetic_order": "none"}, "notes_on_the_results": {"notes": ["The limits are from vacancies of Te and Se; interstitial Te and Se. Net charges are in brackets, with any spin. With its electrons paired, each is taken at its usual charges. Unpaired electrons are tried where one of those states has a level for them. A listed state needn't be the defect's stable one anywhere in the gap, and at a high charge may include carriers that the host traps beside it. The supercell has 48 atoms, and its images lie 11.0 Å apart. There, at one mean-value k-point, away from Γ, VASP relaxed 18 defect structures with PBEsol, and then, with r²SCAN+rVV10, each defect's best at each charge that it held. A relaxation stops, often at its first step in the second functional, once it is predicted to gain under 4 meV more in the first or 8 meV in the second, and that gain is counted. One that runs out of steps may have up to 50 meV left. The size correction (after Kumagai and Oba) uses a static permittivity of 10 to 165 by axis, from our DFT code's perturbation theory with r²SCAN. That functional gives this crystal a direct gap of only 0.25 eV, so the permittivity is a rough one, from a coarse k-mesh that avoids the points of high symmetry.", "Aligned by the mean electrostatic potential, HSE06's valence-band top lies 0.11 eV below r²SCAN+rVV10's, and its conduction-band bottom 0.08 eV above r²SCAN+rVV10's, whose gap is 0.22 eV with the supercell's settings. These values leave out spin–orbit coupling, which narrows the ground state's gap by 0.12 eV. The chemical potentials are bounded by the crystal's competing phases, calculated in our DFT code with r²SCAN+rVV10 at 0 K. Any lower form of its own formula is ignored. These energies put the crystal 15 meV per atom above its competing phases of other formulas, which is within the functional's error, so it is taken as level with them, which narrows the chemical potentials' range or fixes them.", "p-type limit: 0.09 eV, counted from the valence-band top into the gap. With the Fermi level there, interstitial Te (4+) costs nothing. By HSE06's edges that is too near the edge to tell whether p-type doping is hindered. This is with chemical potentials, counted from the elements at 0 K, of −0.03 eV for Te and 0.00 eV for Se, in equilibrium with elemental Se and solid TeSe from the Materials Project.", "In that growth, with the Fermi level at the valence-band top, the formation energies, in the order in which the donors would pin it, are −0.35 eV for interstitial Te (4+), 0.13 eV for interstitial Te (3+, spin 1/2), 0.11 eV for the Se vacancy (2+), 1.75 eV for interstitial Te (6+) and 0.58 eV for the Se vacancy (+, spin 1/2). Where a defect costs more at a greater charge, by these energies it never takes that charge with the Fermi level in the gap. Interstitial Te (4+) has 6 Se at 2.62 to 2.97 Å.", "n-type limit: −0.26 eV, counted from the conduction-band bottom into the gap, and so inside the band. Only with the Fermi level there would the Te vacancy (4−) cost nothing. By HSE06's edges that is too near the edge to tell whether n-type doping is hindered. This is in the same growth.", "In that growth, with the Fermi level at the conduction-band bottom, the formation energies, in the order in which the acceptors would pin it, are 1.05 eV for the Te vacancy (4−), 1.28 eV for the Se vacancy (2−), 1.08 eV for the Se vacancy (−, spin 1/2), 2.63 eV for interstitial Se (2−) and 2.26 eV for interstitial Se (−, spin 1/2). Where a defect costs more at a greater charge, by these energies it never takes that charge with the Fermi level in the gap. Around the Te vacancy (4−), its 6 nearest Se (at first 2.82 Å away) move by under 0.05 Å on average.", "Interstitial Te (5+) is left out, since it doesn't hold that charge here, and takes electrons from the valence band or from distant atoms. Whether a defect holds a charge was tested only in PBEsol or r²SCAN, so a state that is left out might be held with the Fermi level between r²SCAN's band edge and HSE06's. The p-type limit lies beyond r²SCAN's own band edge, so such a state could pin the Fermi level sooner. A hole or an electron in a wide orbital that is made of a band's own states is taken to move with that band's edge from r²SCAN to HSE06. The formation energies above include that change, which is 0.23 eV for interstitial Te (6+).", "The remaining notes are on the crystal's structure and ground state.", "The crystal lies 19 meV per atom above another structure of this formula, one from the Materials Project in space group C2, whose strongest bonds, judged by their lengths, form chains.", "In r²SCAN+rVV10, a gap as narrow as this crystal's is often half the real one, or less."]}, "run_times": {"this_property": ["Our DFT code, r²SCAN single point, 2 runs (3 atoms): 6 s (108 k-points) and 6 s (500 k-points) on 4 vCPUs (AMD EPYC).", "Our DFT code, r²SCAN single point with band energies, 5 runs (3 atoms, 256 k-points): from 5 s (bands at 15 k-points) to 9 s (bands at 156 k-points) on 4 vCPUs (AMD EPYC), summing to 31 s.", "Our DFT code, HSE06 single point with band energies, 2 runs (3 atoms, 196 k-points, bands at 3 k-points): 26 to 27 s each on 16 vCPUs (AMD EPYC).", "Our DFT code, r²SCAN DFPT permittivity and Born charges with their ground state (3 atoms, 108 k-points): 91 s on 4 vCPUs (AMD EPYC).", "Our DFT code, r²SCAN DFPT Γ-point phonons with their ground state (3 atoms, 108 k-points): 2.6 min on 4 vCPUs (AMD EPYC).", "pydefect, finite-size charge corrections, 29 runs: 2 to 5 s each on 4 vCPUs, summing to 92 s.", "Its runs, timed or not, include those on the perfect crystal, and any on an element, but not those behind its hull of competing phases."]}}